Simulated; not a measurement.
{"series": "C in place of O, in a stack of orthorhombic Hf₀.₅Zr₀.₅O₂ between TiN(111) electrodes with 5.6 more O per nm², by its depth", "what_changes": "its depth", "about": "These values are gathered from the members' own records, and the series may have further members that aren't given here. A pair of members is compared in the methods that have both. The methods disagree on it if two put it in opposite orders, each by more than any stated margin, and it's otherwise too close to tell if one is within that margin. Signs are counted likewise. A percentage is null where the mean size is within the margin. Agreement between methods doesn't show that they're right.", "quantities": [{"quantity": "the formation energy at the electrode's Fermi level, with atoms from their elements, in eV", "methods_and_checks": ["Plane-wave PAW DFT, with waves that fade out about a cutoff of 510 eV and end at 561, a shifted 2×2×1 k-mesh and 0.2 eV of Gaussian smearing, extrapolated to none. The meta-GGA r²SCAN relaxed all the atoms, and so did the screened hybrid HSE06 for a defect that was put over 3.5 Å into the oxide. The other values, with the meta-GGA LAK's and the GGA PBEsol's, are single points on r²SCAN's structures. Each functional's last run had a search for lower electronic states, and a free spin unless a note says otherwise. A hybrid gives the oxide the widest gap of these, and is the least suited to the metal. Against 10 measured barriers for electrons, in stacks with stoichiometric interfaces, HSE06 was 1.34 eV off on average (42% of their size), mostly too low. That failed our check, as it did no better between like cases than predicting no change. Against 8 measured barriers for electrons, in stacks with oxidised interfaces, HSE06 was 0.80 eV off on average (25% of their size), mostly too low. That failed our check, as it did no better between like cases than predicting no change. A defect's shift of the barrier had the measured sign in 9 of 9 cases in HSE06, as a median over sites, though 7 of those medians were under 0.1 eV. No formation energy or size of a shift was checked. The cell is neutral, so any charge on the defect comes from the electrodes, whose Fermi level sets it. Every value is for this cell's 6.3 × 10¹³ defects per cm², with no correction to a lone defect. Inside the oxide that density favours smaller charges, lowers a positive defect's levels and raises a negative one's. No value has vibrations or temperature. The oxide's first layer at interface 1 is polarised the other way, which makes a head-to-head wall about 5 Å in, with an extra O atom. The Zr atoms at the head-to-head wall can trap electrons, which then count in the charge state of a defect beside them."], "members": [{"member": "1.4 Å from the electrode's outer plane at interface 1, where O146 had three Ti and two Hf", "note": "In LAK, r²SCAN and PBEsol the oxide's inner atoms hold a little charge at the Fermi level, in the tails of the electrode's states or in states of their own. The clean oxide has filled states of its own in its gap, 1.1 eV under the Fermi level in r²SCAN. With a free spin HSE06 makes a false magnet of this electrode (0.19 μB on its average atom), so its values here have no spin.", "HSE06": 3.27, "LAK": 3.52, "r²SCAN": 3.55, "PBEsol": 3.69}, {"member": "6.7 Å from the electrode's outer plane at interface 1, in the orthorhombic Hf₀.₅Zr₀.₅O₂, where O224 had two Hf and one Zr", "note": "Its charge state is −2 in HSE06, LAK and r²SCAN. In HSE06 the bonding also changed over 5 Å from the defect (O150–Hf163), which is particular to this model, and the bands' shifts include that dipole. In LAK and r²SCAN the oxide's inner atoms hold a little charge at the Fermi level, in the tails of the electrode's states or in states of their own. The clean oxide has filled states of its own in its gap, 1.1 eV under the Fermi level in r²SCAN. With a free spin HSE06 makes a false magnet of this electrode (0.19 μB on its average atom), so its values here have no spin.", "HSE06": 5.57, "LAK": 6.0, "r²SCAN": 5.87}, {"member": "1.4 Å from the electrode's outer plane at interface 2, where O351 had three Ti and one Zr", "note": "In LAK, r²SCAN and PBEsol the oxide's inner atoms hold a little charge at the Fermi level, in the tails of the electrode's states or in states of their own. The clean oxide has filled states of its own in its gap, 1.1 eV under the Fermi level in r²SCAN. With a free spin HSE06 makes a false magnet of this electrode (0.19 μB on its average atom), so its values here have no spin.", "HSE06": 4.08, "LAK": 4.39, "r²SCAN": 4.37, "PBEsol": 4.44}], "agreement": {"margin": 0.05, "all methods": {"on_each_member's_sign": {"agree": 3, "disagree": 0}, "on_each_pair's_order": {"agree": 3, "disagree": 0}}, "LAK against HSE06": {"on_each_member's_sign": {"agree": 3, "disagree": 0}, "on_each_pair's_order": {"agree": 3, "disagree": 0}, "mean_difference": 0.33, "mean_absolute_difference_as_percent_of_the_mean_size": 7.7, "mean_absolute_difference_in_changes_between_members_as_percent_of_their_mean_size": 7.8}, "r²SCAN against HSE06": {"on_each_member's_sign": {"agree": 3, "disagree": 0}, "on_each_pair's_order": {"agree": 3, "disagree": 0}, "mean_difference": 0.29, "mean_absolute_difference_as_percent_of_the_mean_size": 6.7, "mean_absolute_difference_in_changes_between_members_as_percent_of_their_mean_size": 0.9}, "PBEsol against HSE06": {"on_each_member's_sign": {"agree": 2, "disagree": 0}, "on_each_pair's_order": {"agree": 1, "disagree": 0}, "mean_difference": 0.39, "mean_absolute_difference_as_percent_of_the_mean_size": 10.6, "mean_absolute_difference_in_changes_between_members_as_percent_of_their_mean_size": 7.4}}}, {"quantity": "the shift of the electron barrier at the nearer interface, in eV", "methods_and_checks": ["Plane-wave PAW DFT, with waves that fade out about a cutoff of 510 eV and end at 561, a shifted 2×2×1 k-mesh and 0.2 eV of Gaussian smearing, extrapolated to none. The meta-GGA r²SCAN relaxed all the atoms, and so did the screened hybrid HSE06 for a defect that was put over 3.5 Å into the oxide. The other values, with the meta-GGA LAK's and the GGA PBEsol's, are single points on r²SCAN's structures. Each functional's last run had a search for lower electronic states, and a free spin unless a note says otherwise. A hybrid gives the oxide the widest gap of these, and is the least suited to the metal. Against 10 measured barriers for electrons, in stacks with stoichiometric interfaces, HSE06 was 1.34 eV off on average (42% of their size), mostly too low. That failed our check, as it did no better between like cases than predicting no change. Against 8 measured barriers for electrons, in stacks with oxidised interfaces, HSE06 was 0.80 eV off on average (25% of their size), mostly too low. That failed our check, as it did no better between like cases than predicting no change. A defect's shift of the barrier had the measured sign in 9 of 9 cases in HSE06, as a median over sites, though 7 of those medians were under 0.1 eV. No formation energy or size of a shift was checked. The cell is neutral, so any charge on the defect comes from the electrodes, whose Fermi level sets it. Every value is for this cell's 6.3 × 10¹³ defects per cm², with no correction to a lone defect. Inside the oxide that density favours smaller charges, lowers a positive defect's levels and raises a negative one's. No value has vibrations or temperature. The oxide's first layer at interface 1 is polarised the other way, which makes a head-to-head wall about 5 Å in, with an extra O atom. The Zr atoms at the head-to-head wall can trap electrons, which then count in the charge state of a defect beside them."], "members": [{"member": "1.4 Å from the electrode's outer plane at interface 1, where O146 had three Ti and two Hf", "note": "In LAK, r²SCAN and PBEsol the oxide's inner atoms hold a little charge at the Fermi level, in the tails of the electrode's states or in states of their own. The clean oxide has filled states of its own in its gap, 1.1 eV under the Fermi level in r²SCAN. With a free spin HSE06 makes a false magnet of this electrode (0.19 μB on its average atom), so its values here have no spin.", "HSE06": 0.2, "LAK": 0.15, "r²SCAN": 0.15, "PBEsol": 0.11}, {"member": "1.4 Å from the electrode's outer plane at interface 2, where O351 had three Ti and one Zr", "note": "In LAK, r²SCAN and PBEsol the oxide's inner atoms hold a little charge at the Fermi level, in the tails of the electrode's states or in states of their own. The clean oxide has filled states of its own in its gap, 1.1 eV under the Fermi level in r²SCAN. With a free spin HSE06 makes a false magnet of this electrode (0.19 μB on its average atom), so its values here have no spin.", "HSE06": 0.13, "LAK": 0.12, "r²SCAN": 0.11, "PBEsol": 0.1}], "agreement": {"margin": 0.02, "all methods": {"on_each_member's_sign": {"agree": 2, "disagree": 0}, "on_each_pair's_order": {"agree": 0, "disagree": 0, "too_close_to_tell": 1}}, "LAK against HSE06": {"on_each_member's_sign": {"agree": 2, "disagree": 0}, "on_each_pair's_order": {"agree": 1, "disagree": 0}, "mean_difference": -0.03, "mean_absolute_difference_as_percent_of_the_mean_size": 18.2, "mean_absolute_difference_in_changes_between_members_as_percent_of_their_mean_size": 57.1}, "r²SCAN against HSE06": {"on_each_member's_sign": {"agree": 2, "disagree": 0}, "on_each_pair's_order": {"agree": 1, "disagree": 0}, "mean_difference": -0.035, "mean_absolute_difference_as_percent_of_the_mean_size": 21.2, "mean_absolute_difference_in_changes_between_members_as_percent_of_their_mean_size": 42.9}, "PBEsol against HSE06": {"on_each_member's_sign": {"agree": 2, "disagree": 0}, "on_each_pair's_order": {"agree": 0, "disagree": 0, "too_close_to_tell": 1}, "mean_difference": -0.06, "mean_absolute_difference_as_percent_of_the_mean_size": 36.4, "mean_absolute_difference_in_changes_between_members_as_percent_of_their_mean_size": 85.7}}}]}